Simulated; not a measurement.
{"formula": "CaSnP4O12", "space_group": "C2/c", "property": "dielectric response", "method": {"name": "r²SCAN perturbation theory, at 0 K", "program": "dft", "known_error": "In our tests against measurements, in r²SCAN, electronic permittivities of main-group and closed-shell compounds were typically 4% too high (65 crystals)."}, "notes": ["The indices and the reflectance, at normal incidence, hold well below the gap and above the vibrations, and the polarisability is by Clausius and Mossotti's relation. A single permittivity is a mean over directions, and the single index and the reflectance follow from the mean electronic permittivity. The principal indices are listed lowest first, and the birefringence is their spread.", "Tensors have x along a and y in the plane of a and b, and a Born tensor is that of the atom at its site's listed position, with a row for each direction of the field. An element's sites are numbered in the structure's order.", "The listed frequencies are harmonic, at Γ and transverse, with each degenerate set given once, and a negative one is imaginary. Stability away from Γ wasn't calculated.", "The values leave out spin–orbit coupling.", "The remaining notes are on the crystal's structure and ground state.", "The gap in r²SCAN is typically 20 to 30% too narrow, by our tests.", "With spin–orbit coupling a gap in r²SCAN is usually too narrow, so it needn't be nearer the real one than the gap without."], "caution": "Some of these results are doubtful; see the notes after them.", "structure": {"cell": {"a": 12.969, "b": 8.772, "c": 11.064, "beta": 120.56}, "sites": [["Ca", "4e", 0, 0.5277, 0.25], ["Sn", "4c", 0.25, 0.25, 0], ["P", "8f", 0.005, 0.231, 0.4782], ["P", "8f", 0.184, 0.0057, 0.68], ["O", "8f", 0.0321, 0.2687, 0.9164], ["O", "8f", 0.0429, 0.3561, 0.4205], ["O", "8f", 0.1022, 0.1425, 0.1523], ["O", "8f", 0.1069, 0.1029, 0.5397], ["O", "8f", 0.2065, 0.4554, 0.8232], ["O", "8f", 0.1998, 0.0846, 0.8061]], "relaxed_in": "r²SCAN", "starting_structure": "a calculated one from the Materials Project"}, "values": {"static_permittivity": null, "electronic_permittivity": 2.67, "ionic_permittivity": null, "refractive_index": 1.63, "principal_refractive_indices": [1.618, 1.63, 1.656], "birefringence": 0.038, "reflectance_below_the_gap": 0.058, "electronic_polarisability_Å3_per_formula_unit": 23.1, "static_permittivity_tensor": null, "electronic_permittivity_tensor": [[2.7, 0, -0.06], [0, 2.66, 0], [-0.06, 0, 2.66]], "born_charges_e": [{"site": "Ca", "mean": 2.62, "tensor": [[2.54, 0, -0.11], [0, 2.64, 0], [0.12, 0, 2.67]]}, {"site": "Sn", "mean": 3.48, "tensor": [[3.38, 0.1, -0.4], [0.08, 3.12, 0.24], [-0.39, 0.46, 3.93]]}, {"site": "P1", "mean": 3.63, "tensor": [[3.77, -0.18, -0.4], [-0.09, 3.87, 0.24], [0.22, -0.52, 3.25]]}, {"site": "P2", "mean": 3.72, "tensor": [[3.75, -0.69, 0.53], [-0.79, 3.74, 0.05], [-0.19, 0.63, 3.66]]}, {"site": "O1", "mean": -1.77, "tensor": [[-2.72, -0.17, 0.3], [-0.35, -1.18, 0.44], [0.16, 0.24, -1.4]]}, {"site": "O2", "mean": -1.53, "tensor": [[-1.36, -0.57, 0.52], [-0.5, -1.88, 0.57], [0.24, 0.54, -1.36]]}, {"site": "O3", "mean": -1.74, "tensor": [[-1.49, 0.57, -0.5], [0.73, -2.13, 0.78], [-0.56, 0.83, -1.62]]}, {"site": "O4", "mean": -1.79, "tensor": [[-1.5, 0.99, -0.66], [0.74, -1.99, 0.87], [-0.54, 0.94, -1.88]]}, {"site": "O5", "mean": -1.85, "tensor": [[-2.36, -0.72, 0.15], [-0.79, -1.73, 0.72], [0.21, 0.71, -1.47]]}, {"site": "O6", "mean": -1.71, "tensor": [[-1.05, 0.39, 0.31], [0.54, -1.59, -1.11], [0.59, -1.18, -2.48]]}], "infrared_active_frequencies_cm-1": [-92, -66, 57, 61, 68, 75, 80, 84, 96, 109, 112, 124, 132, 133, 134, 197, 215, 227, 263, 264, 265, 271, 304, 309, 328, 329, 369, 370, 437, 441, 454, 457, 500, 522, 531, 533, 561, 561, 684, 690, 704, 709, 971, 983, 1008, 1011, 1081, 1087, 1094, 1101, 1225, 1226, 1254, 1284], "permittivity_that_each_adds": null, "other_optical_frequencies_cm-1": [66, 76, 86, 92, 99, 113, 122, 138, 140, 162, 166, 188, 191, 203, 236, 243, 246, 298, 306, 321, 330, 351, 363, 385, 387, 437, 440, 444, 485, 509, 536, 540, 563, 569, 653, 657, 768, 789, 897, 897, 1043, 1049, 1057, 1064, 1128, 1143, 1242, 1260, 1276, 1290], "highest_polar_longitudinal_frequency_cm-1": 1336}, "ground_state": {"method": "r²SCAN", "program": "dft", "energy_above_hull_meV_per_atom": 56, "magnetic_order": "none"}, "notes_on_the_results": {"notes": ["The static permittivity is too unsure to count as a result. A vibration at Γ is imaginary, at 92i cm⁻¹, so in r²SCAN the crystal would distort, unless zero-point motion or heat holds it. The ions' response holds only at a minimum. Moving the atoms along the vibration at 92i cm⁻¹ would lower the space group to C2. From the electrons and the real vibrations alone, the static permittivity would be 8.78 along b, and from 9.61 to 10.6 in the plane of a and c, with a mean of 9.65. That leaves out a polar vibration that came out imaginary or at zero, so a real crystal's value may be far higher for a field along that vibration's dipole.", "The lowest optical vibration's kinetic energy is 90% O, and the highest one's 57% O and 43% P.", "By site, the lowest vibration's kinetic energy is 36% O6 and 35% O5.", "The structure's symmetry forbids piezoelectricity.", "The remaining notes are on the crystal's structure and ground state.", "The crystal's relaxation moved far from the starting structure."]}, "run_times": {"this_property": ["r²SCAN DFPT Γ-point phonons, permittivity and Born charges with their ground state (36 atoms, 18 k-points, further k-points of its own for the field's response): 2.0 min on 16 vCPUs (Intel Xeon)."]}}